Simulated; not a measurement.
{"formula": "ZrAu5", "space_group": "C2/m", "property": "electric field gradients and quadrupole couplings", "method": {"name": "r²SCAN", "program": "dft", "known_error": "These runs use's own PAW data, which differ from the ground state's."}, "notes": ["The gradients are for atoms at rest. Vzz is the tensor's principal value of largest size. A coupling is the size of eQVzz/h, for the isotope's tabulated quadrupole moment Q (Stone, IAEA, INDC(NDS)-0833, 2021). A site's number counts its element's sites in the structure's order.", "Spin–orbit coupling is left out, which can move the gradients at and beside Au. In our tests it moved some heavy elements' by next to nothing, and Bi's in Bi₂Se₃ by over half."], "caution": "Some of these results are doubtful; see the notes after them.", "values": {"sites": {"Zr": {"Vzz_1e21_V_per_m2": 3.91, "asymmetry": 0.56, "isotope": "91Zr", "quadrupole_coupling_size_MHz": 16.7, "highest_NQR_line_MHz": 4.74}, "Au1": {"Vzz_1e21_V_per_m2": 5.22, "asymmetry": 0.63, "Vzz_axis": "at 88° to its shortest bond (to Au)", "isotope": "197Au", "quadrupole_coupling_size_MHz": 69.0, "highest_NQR_line_MHz": 36.7}, "Au2": {"Vzz_1e21_V_per_m2": -5.26, "asymmetry": 0.92, "Vzz_axis": "at 81° to its shortest bond (to Zr)", "isotope": "197Au", "quadrupole_coupling_size_MHz": 69.6, "highest_NQR_line_MHz": 39.3}, "Au3": {"Vzz_1e21_V_per_m2": -6.7, "asymmetry": 0.25, "Vzz_axis": "along a", "isotope": "197Au", "quadrupole_coupling_size_MHz": 88.7, "highest_NQR_line_MHz": 44.8}}}, "structure": {"cell": {"a": 9.258, "b": 3.954, "c": 6.249, "beta": 106.85}, "sites": [["Zr", "2a", 0, 0, 0], ["Au", "2c", 0, 0, 0.5], ["Au", "4i", 0.3294, 0, 0.1644], ["Au", "4i", 0.3428, 0, 0.6717]], "relaxed_in": "r²SCAN", "starting_structure": "a calculated one from the Alexandria database"}, "ground_state": {"method": "r²SCAN", "program": "dft", "energy_above_hull_meV_per_atom": 71, "magnetic_order": "none"}, "notes_on_the_results": {"notes": ["By Löwdin's projections in the DFT code, Au1's d orbitals hold 9.74 electrons, and dxy + dx²−y² − (dxz + dyz)/2 − dz² is −0.01, with z along the axis of Vzz; Au2's d orbitals hold 9.65 electrons, and dxy + dx²−y² − (dxz + dyz)/2 − dz² is −0.02, with z along the axis of Vzz; Au3's d orbitals hold 9.69 electrons, and dxy + dx²−y² − (dxz + dyz)/2 − dz² is −0.03, with z along the axis of Vzz. These counts move charge from anions to cations, so they compare only between sites with like neighbours, and to about 0.03 electron. A positive imbalance makes Vzz more positive, but uneven p orbitals, which aren't counted, often outweigh it.", "The gradient at Au1, Au2 and Au3 is less sure than the known error says. Those of linear gold(I) were 11 to 38% too small, and those of square-planar gold(III) up to 1.9 mm/s off, most of all where the measured one is near zero.", "At Zr, a coarser mesh of k-points may change the gradient by up to a quarter, or by 0.04 × 10²¹ V/m² where it is small.", "Where the asymmetry is near 1, Vzz's sign and axis say little.", "The remaining notes are on the crystal's structure and ground state.", "Another structure of this formula, one from Alexandria in space group P-62m, lies 17 meV per atom below the crystal."]}, "run_times": {"this_property": ["r²SCAN single point with electric field gradients (6 atoms, 4,032 k-points): 52 s on 16 vCPUs (Intel Xeon).", "r²SCAN single point with electric field gradients on a coarser k-mesh as a check (6 atoms, 1,920 k-points): 60 s on 4 vCPUs (Intel Xeon).", "r²SCAN single point (6 atoms, 972 k-points): 8 s on 16 vCPUs (AMD EPYC).", "Together these used 20 vCPU-minutes."]}}